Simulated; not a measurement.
{"step": "PF3* → PF2* + F*", "face": "CoSi₂(111)", "about": "Part of a network of reactions for the thermal atomic layer deposition of CoSi2 on itself. The slab was cut from the crystal at rev-vdW-DF2's lattice (a = 5.349 Å), and is 10.7 Å thick, with its lowest 50% of atoms held and Si outermost. In rev-vdW-DF2 it had the lowest surface energy of 18 endings of 9 low-index faces that aren't polar, each in its smallest cell, at chemical potentials midway between those of the film's equilibria with its two neighbouring solids. In rev-vdW-DF2's tests of this slab with Cl, CO and an adatom, a finer k-mesh than the energies' moved an energy of adsorption by up to 0.02 eV (1.6%), a wider cell (where the site was the same) by 0.01 eV (1.2%), and more held layers by 0.09 eV (7.5%), where the percentages are of those energies' mean size.", "method": "Plane-wave PAW DFT in our DFT code. rev-vdW-DF2 made the structures and vibrations, from starts that learned potentials proposed, and r²SCAN+rVV10, optB88-vdW and RPBE are single points on those structures. optB88-vdW is close kin to rev-vdW-DF2, so their agreement shows little, and RPBE has no dispersion, so it binds large fragments too weakly. A star marks what is adsorbed. Each fragment is alone in its cell on a clean face, where a film that grows is crowded and rough. Energies are electronic, with no zero-point energy unless they say so. The slab is Co36Si72, with its lowest 54 atoms held, in a cell of 1.12 nm² by 27.5 Å, with a dipole correction. Its k-mesh is 2×2 shifted for structures and 3×3 shifted for energies, which are extrapolated from a Gaussian smearing of 0.2 eV. Each energy had a search for lower electronic states. rev-vdW-DF2's also tested for a magnet, and the other methods have spin only where it found one. Wavenumbers are with the slab held still, so by the reduced mass the stretch of a bond to one of its atoms is too low, by up to about half where that atom is much the lighter. Reactants and products are each at their lowest found, and apart, from runs that aren't among those timed here. Free molecules and solids were relaxed in rev-vdW-DF2 too, in cells and meshes of their own, and each method has one cutoff for them and the slab. Atoms count as bonded within 1.22 times the sum of their covalent radii plus 0.1 Å, and hollows of different stacking aren't told apart.", "search": "The learned potential PET-MAD began 18 scans and 40 guesses with the bonds half made, and refined the lowest, which it also tried at 24 other places. Another learned potential climbed from 32 copies of the lowest tops. DFT tried 2 of the lowest paths, and a lower one may exist. Moves between sites and conformers are taken to be faster than the step. One calculator jumped between all these structures, which is the likely cause of any warning on its trajectory's energy.", "known_errors": ["Against 15 barriers of small molecules on Ru, Rh, Ir and NiAl, derived from measurements (three are those of functionals that match molecular beams, one of them RPBE), the mean absolute error was 0.41 eV (46% of the mean size) in rev-vdW-DF2, 0.50 (55%) in r²SCAN+rVV10, 0.35 (39%) in optB88-vdW and 0.16 (18%) in RPBE. On average rev-vdW-DF2 put the 7 from the gas 0.56 eV (77%) too low, the 5 splittings on the surface 0.29 eV (31%) too low and the 3 recombinations 0.28 eV (22%) too high. In rev-vdW-DF2, 29 differences between them of over 0.2 eV (0.87 on average) were 58% off, and 86% had the right sign. So rev-vdW-DF2 missed our pass mark (0.2 eV and 25%, with differences under 50% off and 85% right in sign). RPBE met it. Trends between faces are barely tested. No measured case had a halogen, a precursor or a large ligand, or was on Mo or a silicide.", "A random 162 steps were searched again on PET-MAD alone, about three times as hard and from another seed. In rev-vdW-DF2 its top was over 0.1 eV lower (about 14% of a typical barrier) in 24, and that much higher in 11. Only 10 of the lower ones were converged saddles that lead to the products, and those were at most 0.5 eV lower.", "As a test of the program alone, VASP made r²SCAN+rVV10 single points on the same structures for 1099 steps of smaller fragments without spin. Its barriers differed from our DFT code's by a mean 0.004 eV (0.6% of their mean size), and by at most 0.03."], "outcome": "The top is a saddle that was converged on DFT's forces, with a negative curvature along its mode. DFT relaxations from its two sides gave the structures before and after it. Those could stop at 0.05 eV/Å, so either may be a shelf and no true minimum.", "top_above_the_reactants_eV": {"rev-vdW-DF2": 0.97, "r²SCAN+rVV10": 1.09, "optB88-vdW": 0.99, "RPBE": 1.04, "range": "0.12 eV, 12% of their mean size (0.12 eV without RPBE)"}, "top_above_the_free_molecule_eV": {"rev-vdW-DF2": -0.26, "r²SCAN+rVV10": -0.6, "optB88-vdW": -0.19, "RPBE": 0.39, "range": "0.99 eV, 275% of their mean size (0.41 eV without RPBE)", "signs": "differ, but only by RPBE's"}, "reaction_energy_eV": {"rev-vdW-DF2": 0.07, "r²SCAN+rVV10": 0.1, "optB88-vdW": 0.05, "RPBE": 0.09, "range": "0.05 eV, of values near zero (0.05 eV without RPBE)", "signs": "agree"}, "rates": {"about": "By transition-state theory, at kT/h over the highest in free energy of the top and the two sides, with no tunnelling, diffusion or count of equivalent paths. Where two fragments meet, a constant is per site, and is to be multiplied by both coverages. The adsorbate's atoms vibrate harmonically on a rigid slab, with imaginary modes and those under 50 cm⁻¹ raised to that, which understates the entropy of what is loosely bound.", "°C": [200, 300, 400], "forward": {"rev-vdW-DF2_zero_point_change_to_the_top_eV": -0.04, "rev-vdW-DF2_prefactor_over_the_top_at_300_°C_per_s": "4.1e+12", "log10_rate_constant_per_s": {"rev-vdW-DF2": [2.7, 4.4, 5.7], "r²SCAN+rVV10": [1.4, 3.4, 4.8], "optB88-vdW": [2.5, 4.3, 5.6], "RPBE": [1.9, 3.8, 5.1], "range": [1.3, 1.0, 0.9], "range_without_RPBE": [1.3, 1.0, 0.9]}}, "backward": {"rev-vdW-DF2_zero_point_change_to_the_top_eV": -0.01, "rev-vdW-DF2_prefactor_over_the_top_at_300_°C_per_s": "2.3e+12", "log10_rate_constant_per_s": {"rev-vdW-DF2": [2.9, 4.5, 5.7], "r²SCAN+rVV10": [1.9, 3.7, 5.0], "optB88-vdW": [2.5, 4.2, 5.4], "RPBE": [2.3, 4.0, 5.3], "range": [1.0, 0.8, 0.7], "range_without_RPBE": [1.0, 0.8, 0.7]}}, "from_the_gas": {"about": "Of an ideal gas that is trapped at every collision, and then either leaves or takes this step, on 15 sites a nm².", "collisions_per_site_and_s_at_10_Pa": [8600.0, 7800.0, 7200.0], "log10_chance_per_collision": {"rev-vdW-DF2": [-2.2, -2.5, -2.6], "r²SCAN+rVV10": [0.0, -0.1, -0.3], "optB88-vdW": [-2.9, -3.1, -3.2], "RPBE": [-9.1, -8.2, -7.5], "range": [9.1, 8.1, 7.2], "range_without_RPBE": [2.9, 3.0, 2.9]}}}, "in_rev-vdW-DF2": {"apart": {"PF3*": "P to 1 Co", "F*": "F to 1 Si", "PF2*": "P to 1 Co and 1 Si"}, "along_the_path": {"before": {"eV_against_the_top_on_the_structures_mesh": -0.97, "parting_F1–P2_Å": 1.58, "bonded": "P to 1 Co"}, "top": {"eV_against_the_top_on_the_structures_mesh": 0.0, "parting_F1–P2_Å": 1.92, "bonded": "F to 1 Si; P to 1 Co and 2 Si"}, "after": {"eV_against_the_top_on_the_structures_mesh": -0.92, "parting_F1–P2_Å": 3.15, "bonded": "F to 1 Si; P to 1 Co and 1 Si"}}, "at_the_top": {"bonds_to_the_slab_Å": {"F1–Si(s)": [1.94], "P2–Co(s)": [2.05], "P2–Si(s)": [2.52, 2.69]}, "own_bonds_Å": {"F1–P2": 1.92, "P2–F3": 1.58, "P2–F4": 1.57}, "bader_charge_e": -0.55, "bader_charges_e": {"F1": -0.79, "P2": 1.82, "F3": -0.79, "F4": -0.79}, "work_function_eV": {"clean": 5.15, "with_it": 5.17}, "d_band_centre_of_the_bonded_atoms_when_clean_eV": -1.26, "largest_move_of_a_slab_atom_Å": 0.25, "wavenumbers_cm-1": "256i 63 94 108 200 219 247 331 376 470 809 841", "structure_Å": "F1 0.00 0.00 1.94; P2 1.87 0.16 1.55; F3 2.01 -1.20 2.35; F4 2.13 1.13 2.76; Si(s) -0.29 -0.42 0.07; Co(s) 1.73 0.64 -0.44; Si(s) 3.82 -0.46 0.07"}}, "notes": ["No barrier was sought between the gas and its adsorbed state."], "run_times": ["a search for a fragment's poses with the learned potential PET-MAD (112 atoms): 1,242 s on 16 vCPUs (Intel Xeon).", "a search for a step's saddles with the learned potential PET-MAD (112 atoms): 1,107 s on 16 vCPUs (Intel Xeon).", "rev-vdW-DF2 search for a saddle and its ends in our DFT code, with the learned potential PET-MAD choosing the steps, 2 runs (112 atoms): 465 to 1,102 s each on 16 vCPUs (AMD EPYC, Intel Xeon).", "rev-vdW-DF2 relaxation of a slab in our DFT code (108 atoms): 32 s on 16 vCPUs (AMD EPYC).", "rev-vdW-DF2 single point on a slab in our DFT code, with a search for lower electronic states, 3 runs (108 to 112 atoms): 19 to 252 s each on 16 vCPUs (AMD EPYC).", "r²SCAN+rVV10 single point on a slab in our DFT code, with a search for lower electronic states, 2 runs (108 to 112 atoms): 115 to 494 s each on 16 vCPUs (AMD EPYC, Intel Xeon).", "optB88-vdW single point on a slab in our DFT code, with a search for lower electronic states, 2 runs (108 to 112 atoms): 45 to 49 s each on 16 vCPUs (AMD EPYC).", "RPBE single point on a slab in our DFT code, with a search for lower electronic states, 2 runs (108 to 112 atoms): 34 to 119 s each on 16 vCPUs (AMD EPYC, Intel Xeon).", "searches for saddles and their ends with a learned potential, and not DFT (112 atoms): 22 s on one shared H100.", "rev-vdW-DF2 force constants of an adsorbate by finite differences in our DFT code (112 atoms): 620 s on 16 vCPUs (Intel Xeon)."]}